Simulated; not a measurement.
{"formula": "EuAuAs", "space_group": "P6_3/mmc", "property": "surface energy and work function", "of": {"face": "(1 0 -1 0)", "termination": "half a plane of Eu, with AuAs at 1.29 Å beneath it as cut"}, "method": {"name": "r²SCAN on a slab", "program": "dft", "known_error": "In our r²SCAN tests on four faces of Fe and Ni, work functions were 0.25 to 1.0 eV too low, and Fe's mean surface energy matched measurement; other magnets' are untested."}, "notes": ["The slab was started in the crystal's magnetic order, and no other was tried at the face.", "The surface stress is rough: in our test on one face of a metal, it went from 0.8 to 1.9 N/m with the mesh and the thickness.", "The moments are sizes, for each element's outermost atoms, however deep those lie. Each is within a sphere whose radius is about 0.4 of its atom's shortest bond, so a change in that bond at the face changes the value by that alone.", "The cut leaves half of one plane on each side, and a face that ends in a whole plane can have very different values.", "The cut breaks 16.3 Eu–As (3.30 Å), 16.3 Eu–Au (3.30 Å) and 5.4 Au–As (2.57 Å) bonds per nm², for the two new faces together.", "The slab is bare and stoichiometric. A learned potential (PET-OMat) chose its cut and starting positions, from which r²SCAN relaxed it, with its middle held. A reconstruction may have been missed, and no other thickness was tried.", "The values leave out spin–orbit coupling.", "The remaining notes are on the crystal's structure and ground state.", "r²SCAN puts Eu's filled 4f levels too high, which narrows the gap of a compound of divalent Eu or closes it, and its volume can be 5% too small.", "r²SCAN can choose the wrong magnetic order in a metal."], "structure": {"cell": {"a": 4.46, "c": 8.241}, "sites": [["Eu", "2a", 0, 0, 0], ["Au", "2c", "1/3", "2/3", 0.25], ["As", "2d", "1/3", "2/3", 0.75]], "relaxed_in": "r²SCAN", "starting_structure": "a calculated one from the Materials Project", "slab": {"atoms": 18, "thickness_A": 11.6, "surface_cell": {"a": 4.46, "b": 8.24, "gamma": 90.0}}}, "values": {"surface_energy_J_per_m2": 1.09, "work_function_eV": 2.56, "tensile_surface_stress_averaged_over_directions_N_per_m": -0.2, "outer_atoms_move_out_from_slab_middle_A": {"Eu": -0.39}, "moment_within_spheres_of_topmost_atoms_μB": {"Eu": 6.86}, "their_moment_within_spheres_in_the_crystal_μB": {"Eu": 6.87}}, "ground_state": {"method": "r²SCAN", "program": "dft", "energy_above_hull_meV_per_atom": 0, "magnetic_order": "ferromagnetic"}, "notes_on_the_results": {"notes": ["Another cut of this face gives 1.13 J/m².", "The remaining notes are on the crystal's structure and ground state.", "Spin–orbit coupling takes the ground state's density of states at the Fermi level from 0.14 to 0.26 per eV per atom."]}, "run_times": {"this_property": ["The learned potential PET-OMat, first guess at the structure, which DFT may not use (6 atoms): 9 s on 4 vCPUs (AMD EPYC).", "The learned potential PET-OMat, screening and relaxations of candidate slabs, 3 runs (at most 96 atoms): from 32 s (1 face) to 3.8 min (13 faces) on 16 vCPUs (AMD EPYC), summing to 5.1 min.", "r²SCAN relaxation in a fixed cell, 4 runs (spin-polarised, cell with vacuum): from 56 s (18 atoms, 45 k-points, 5 steps) to 2.2 min (24 atoms, 36 k-points, 5 steps) on 16 vCPUs (AMD EPYC), summing to 6.0 min.", "r²SCAN single point, 6 runs (spin-polarised): from 39 s (6 atoms, 1,547 k-points) to 1.8 min (24 atoms, 91 k-points, cell with vacuum) on 16 vCPUs (AMD EPYC), summing to 7.4 min.", "r²SCAN single point (6 atoms, 1,495 k-points, spin-polarised): 4.0 min on 4 vCPUs (AMD EPYC).", "Together these used 5.2 vCPU-hours.", "These runs were for 4 cuts of its faces together."]}}